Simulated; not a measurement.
{"formula": "HfNbV", "space_group": "Imma", "property": "orbital make-up of the electronic states", "method": {"name": "r²SCAN, with Löwdin's projections of the states", "program": "our DFT code", "known_error": "In our tests on 61 crystals, our DFT code and VASP agreed within 0.05 eV on a centre and 1 point on a share nine times in ten, but another choice of orbitals often changes a share by 10 to 60% of itself, and typically moves a centre by 0.1 eV, or by 0.3 for an early metal's d and 0.7 for a metal's p."}, "notes": ["Our DFT code projects the states on free atoms' orbitals, made orthogonal by Löwdin's method, and our own script averages over energy, so counts and shares are approximate.", "A shell's centre is the mean energy of the middle 80% of its filled states, over all its element's atoms, and its marks are the means around their 10% and 90% points. Its count includes its share of the bonds, so a formally empty shell has one too.", "Energies are from the Fermi level, and states are counted down to −17 eV. A shell may have gaps between its marks, so its centre is a mean and needn't be a level. Weight in a distant band can pull a mark far out, and the centre too.", "Densities of states are of both spins, and are converged to about 5%, except beside narrow peaks and in dips. Those at the Fermi level are averaged over about 0.1 eV, so beside a steep edge they take in its tail.", "The rest of the states lies in shells that aren't named, such as most elements' outer s, or in no orbital, as between the atoms. Most metals' empty p shells aren't projected on, so their neighbours' counts and shares take in part of that weight.", "These states are calculated without spin–orbit coupling, which would split Hf 5d.", "The remaining notes are on the crystal's structure and ground state.", "r²SCAN can give a metal moments that are too large, or that the real one lacks, and can choose the wrong order."], "caution": "The crystal's structure or ground state is in some doubt; see the notes after the results.", "values": {"filled_shells": {"Hf 5d": {"electrons_per_atom": 2.9, "centre_eV": -1.24, "lower_mark_eV": -3.1, "upper_mark_eV": -0.2}, "Nb 4d": {"electrons_per_atom": 4.5, "centre_eV": -1.6, "lower_mark_eV": -3.3, "upper_mark_eV": -0.3}, "V 3d": {"electrons_per_atom": 3.8, "centre_eV": -1.21, "lower_mark_eV": -2.8, "upper_mark_eV": -0.3}}, "states_at_the_fermi_level_per_eV_per_atom": 1.23, "mean_states_per_eV_per_atom_in_ranges_from_the_fermi_level": {"−1.5 to 0 eV": 1.66, "−0.3 to 0 eV": 1.57, "0 to 0.3 eV": 1.08, "0 to 1.5 eV": 0.74}, "shares_at_the_fermi_level_percent": {"Hf 5d": 33, "V 3d": 30, "Nb 4d": 25, "the rest": 13}, "states_at_the_fermi_level_per_eV_per_atom_of_its_element": {"Hf 5d": 1.23, "Nb 4d": 0.91, "V 3d": 1.1}}, "structure": {"cell": {"a": 5.499, "b": 5.475, "c": 7.289}, "sites": [["Hf", "4e", 0, 0.25, 0.6182], ["Nb", "4a", 0, 0, 0], ["V", "4c", 0.25, 0.25, 0.25]], "relaxed_in": "r²SCAN", "starting_structure": "a calculated one from the Alexandria database"}, "ground_state": {"method": "r²SCAN", "program": "our DFT code", "energy_above_hull_meV_per_atom": 66, "magnetic_order": "antiferromagnetic"}, "notes_on_the_results": {"notes": ["Within 1.5 eV of the Fermi level the density of states, per eV and atom and averaged over about 0.1 eV, is highest (2.33) at −0.45 eV. It stays above half of that from −1.53 to +0.03 eV, which reaches beyond those 1.5 eV. Within 1.5 eV of the Fermi level it is lowest (0.41) at +0.65 eV.", "The remaining notes are on the crystal's structure and ground state.", "Against the structure on which the magnetic orders were first compared, the lowest one's relaxation strains the crystal by up to 2.9%."]}, "run_times": {"this_property": ["Our DFT code, r²SCAN single point with density of states (12 atoms, 245 k-points, 1,296-point k-mesh for the density of states, spin-polarised): 2.8 min on 16 vCPUs (Intel Xeon)."]}}